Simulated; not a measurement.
{"formula": "SrF2", "space_group": "Fm-3m", "property": "the optical frequencies, with the atoms that move in each", "method": {"name": "lattice dynamics at Γ, starting from the crystal as relaxed in r²SCAN+rVV10", "program": "our DFT code", "run_in": "r²SCAN+rVV10", "as_run": ["Our DFT code calculated the vibrations at Γ from displacements in r²SCAN+rVV10, for the relaxed crystal."], "in_general": "The harmonic frequencies at the zone centre of the primitive cell are calculated in the ground state's own method and magnetic order, for a metal or an insulator. They leave out the longitudinal shift, anharmonicity and the rest of the zone, so they can't show that a crystal is stable. Against 15 or more crystals' measurements, r²SCAN's and HSE06's highest frequency was typically 2 or 3% off, more if soft. Our DFT code gives the force constants, or VASP the forces on displaced atoms, from which our own scripts take them. The scripts impose the crystal's symmetry and the acoustic sum rule, and find the modes."}, "notes": ["Our DFT code calculated the vibrations at Γ from displacements in r²SCAN+rVV10, for the relaxed crystal."], "values": {"lowest_optical_vibration_at_Γ_in_cm⁻¹": 229, "highest_vibration_at_Γ_without_the_longitudinal_shift_in_cm⁻¹": 295}, "structure": {"cell": {"a": 5.765}, "sites": [["Sr", "4a", 0, 0, 0], ["F", "8c", 0.25, 0.25, 0.25]], "relaxed_in": "r²SCAN+rVV10", "starting_structure": "a measured one from the Crystallography Open Database"}, "notes_on_the_results": {"notes": ["Optical vibrations at Γ in cm⁻¹, each with the element that has the largest share of its kinetic energy: 229 (×3, 70% F), 295 (×3, 100% F). In a polar crystal these are the transverse frequencies.", "Each element's frequency in cm⁻¹, if one of its atoms moved in every primitive cell, all in step, with the other atoms held, as a root mean square over sites and directions: Sr 126 and F 249. The root mean square of all the frequencies at Γ, with the three acoustic ones as zero, is 216 cm⁻¹."]}, "run_times": {"this_calculation": ["Our DFT code, r²SCAN+rVV10 finite-difference Γ-point phonons with their ground state (3 atoms, 6×6×6 k-mesh): 36 s on 4 vCPUs (Intel Xeon)."]}}